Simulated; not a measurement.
{"material": "RuAl(110) on B-ended YB₂(0001) (aluminium diboride structure)", "family": "metal films on borides", "design": {"metal": "RuAl(110)", "substrate": "YB2(0001):B"}, "interface": "RuAl(110) on B-ended YB₂(0001) (aluminium diboride structure)", "metal_structure": "caesium chloride", "model": "A clean film on a clean face, at 0 K. It is strained to a common cell with at least six of its atoms to a layer, and never to a smaller one or a multiple of that, even where the two lattices match, so it usually meets the face at many different sites. The work of adhesion is the work to part them, or twice the metal's surface energy if that is less. The contact angle follows from it by the Young–Dupré equation.", "method": "r²SCAN+rVV10 with PAW at 450 eV, in the DFT code. The learned potential PET-MAD searched for the face's reconstruction and the film's placing, and DFT relaxed the lowest that it found, with the ceramic's lower half held and the film's outer layers rigid. There is no dipole correction. Each material's crystal and surface energy, and an insulator's band edges, were calculated once beforehand, and aren't among this design's timed runs.", "check_against_measurements": {"summary": "The work of adhesion was compared with published wetting, mostly read at second hand (Samsonov 1973, Passerone 2006 and 2007, and others). Nearly all is of liquid drops, whose works were divided by 0.78, the median ratio of the liquids' measured tensions to the calculated surface energies. On 18 pairs, changes were 1.21 J/m² off, against 1.36 for predicting none. All 18 were calculated to wet fully, though 13 were measured at over 90°, perhaps on oxidised faces. Each value is then twice the metal's surface energy, whatever the substrate. With one disputed pair, Cu on TiB₂, the method is no better than predicting no change. The height is unchecked. Those pairs are all on TiB₂, ZrB₂ and HfB₂, so the other borides are unchecked, as are films of Sb, Bi and compounds.", "properties": {"work of adhesion": {"bar": "missed, with an error in a change of 1.21 J/m² where at most 0.45 was allowed, and 55% of signs right where 80% were needed", "least_change_taken_as_resolved": "1.3 J/m²"}}}, "known_limit": "The work to part is the strained film's, while the metal's surface energy is the unstrained one. The contact angle, the cap on the work of adhesion and any interface energy therefore mix the two, and may be biased where the strain changes the film's area by over 5%, as it does in this cell. The size of that bias wasn't calculated.", "warnings": ["This face's ending names its highest atoms, or an ionic crystal's highest cation, which needn't make up its whole outer plane.", "The film is perfectly ordered, and none of its elements is let gather at a face. Its contact angle is only formal."], "work_of_adhesion_J_per_m2": 5.4, "work_to_part_J_per_m2": 5.57, "work_to_part_before_sides_relax_J_per_m2": 6.45, "work_to_part_by_PET_MAD_J_per_m2": 5.26, "given_back_as_sides_relax_J_per_m2": {"film": 0.46, "ceramic": 0.43}, "contact_angle_degrees": 0, "metal_surface_energy_J_per_m2": 2.7, "ceramic_surface_energy_mean_of_both_faces_J_per_m2": 3.16, "first_layer_above_highest_ceramic_atom_angstrom": 1.68, "first_layer_to_nearest_ceramic_atom": {"Al–B": {"least_angstrom": 2.25, "mean_angstrom": 2.25, "film_atoms": 4, "film_atoms_near_the_least": 4, "near_means_within_angstrom": 0.35}, "Al–Y": {"least_angstrom": 4.19, "mean_angstrom": 4.19, "film_atoms": 4, "film_atoms_near_the_least": 4, "near_means_within_angstrom": 0.35}, "Ru–B": {"least_angstrom": 2.14, "mean_angstrom": 2.19, "film_atoms": 4, "film_atoms_near_the_least": 4, "near_means_within_angstrom": 0.35}, "Ru–Y": {"least_angstrom": 3.38, "mean_angstrom": 3.68, "film_atoms": 4, "film_atoms_near_the_least": 3, "near_means_within_angstrom": 0.35}}, "in_the_top_angstrom_of_a_cell_of_the_bare_face": "2 B", "area_angstrom2": 47.0, "film_principal_strains": [-0.0219, -0.0416], "angle_as_laid_between_film_shortest_in_plane_bond_and_face_shortest_repeat_degrees": 25.3, "k_mesh": [5, 3, 1], "crystals": ["YB₂ is indexed in P6/mmm, with a = 3.294 Å, c = 3.857 Å, as DFT relaxed it. It started from the Crystallography Open Database's entry 1510853, which PET-MAD relaxed first.", "RuAl is indexed in Pm-3m, with a = 2.977 Å, as DFT relaxed it. It started from the Crystallography Open Database's entry 1527371, which PET-MAD relaxed first."], "structure_relaxed_by_PET_MAD": {"cell_angstrom": [[4.942, -2.853, 0.0], [1.647, 8.559, 0.0], [0.0, 0.0, 28.949]], "elements": ["B", "B", "B", "B", "B", "B", "B", "B", "B", "B", "Y", "Y", "Y", "Y", "Y", "B", "B", "B", "B", "B", "B", "B", "B", "B", "B", "Y", "Y", "Y", "Y", "Y", "B", "B", "B", "B", "B", "B", "B", "B", "B", "B", "Y", "Y", "Y", "Y", "Y", "Al", "Al", "Al", "Al", "Ru", "Ru", "Ru", "Ru", "Al", "Al", "Al", "Al", "Ru", "Ru", "Ru", "Ru", "Al", "Al", "Al", "Al", "Ru", "Ru", "Ru", "Ru", "Al", "Al", "Al", "Al", "Ru", "Ru", "Ru", "Ru"], "positions_angstrom": [[4.996, 0.922, 15.085], [5.208, 6.555, 15.285], [1.657, 1.023, 15.002], [3.242, 3.762, 15.002], [1.866, 6.484, 15.281], [1.645, 4.682, 15.004], [5.006, -0.91, 15.002], [3.252, 1.929, 15.085], [4.694, 4.853, 15.279], [1.432, -0.775, 15.284], [3.317, 5.74, 13.225], [1.651, 2.855, 13.161], [4.949, 2.862, 13.188], [-0.016, -0.034, 13.223], [3.292, -0.007, 13.19], [4.938, 0.953, 11.266], [3.304, -1.905, 11.267], [1.645, 0.942, 11.257], [3.302, 3.813, 11.256], [1.655, 6.651, 11.267], [1.656, 4.763, 11.256], [4.94, -0.96, 11.256], [3.304, 1.898, 11.265], [4.938, 4.756, 11.267], [1.646, -0.947, 11.268], [3.294, 5.706, 9.332], [1.647, 2.853, 9.332], [4.942, 2.853, 9.332], [0.0, 0.0, 9.332], [3.294, 0.0, 9.332], [4.941, 0.951, 7.378], [3.294, -1.902, 7.378], [1.647, 0.951, 7.378], [3.294, 3.804, 7.378], [1.647, 6.657, 7.378], [1.647, 4.755, 7.377], [4.941, -0.951, 7.377], [3.294, 1.902, 7.377], [4.941, 4.755, 7.377], [3.294, 7.608, 7.377], [3.294, 5.706, 5.5], [1.647, 2.853, 5.5], [4.941, 2.853, 5.5], [6.588, 5.706, 5.5], [3.294, 0.0, 5.5], [5.968, 7.523, 17.172], [8.006, 11.053, 17.173], [8.485, 6.07, 17.172], [5.58, 12.453, 17.171], [3.72, 6.43, 16.815], [5.774, 9.988, 17.021], [6.182, 4.988, 16.817], [8.244, 8.56, 16.493], [4.952, 5.708, 19.179], [7.019, 9.27, 19.21], [7.423, 4.281, 19.179], [4.532, 10.705, 19.212], [4.745, 8.202, 19.209], [6.807, 11.774, 19.209], [7.22, 6.781, 19.149], [9.274, 10.341, 19.149], [5.982, 7.49, 21.344], [8.041, 11.057, 21.344], [8.453, 6.064, 21.344], [5.571, 12.483, 21.344], [3.718, 6.42, 21.344], [5.776, 9.987, 21.344], [6.188, 4.994, 21.344], [8.247, 8.56, 21.344], [4.953, 5.707, 23.449], [7.012, 9.274, 23.449], [7.424, 4.281, 23.449], [4.541, 10.7, 23.449], [4.747, 8.204, 23.449], [6.806, 11.77, 23.449], [7.218, 6.777, 23.449], [9.277, 10.344, 23.449]]}, "structure_relaxed_by_DFT": {"cell_angstrom": [[4.942, -2.853, 0.0], [1.647, 8.559, 0.0], [0.0, 0.0, 28.949]], "elements": ["B", "B", "B", "B", "B", "B", "B", "B", "B", "B", "Y", "Y", "Y", "Y", "Y", "B", "B", "B", "B", "B", "B", "B", "B", "B", "B", "Y", "Y", "Y", "Y", "Y", "B", "B", "B", "B", "B", "B", "B", "B", "B", "B", "Y", "Y", "Y", "Y", "Y", "Al", "Al", "Al", "Al", "Ru", "Ru", "Ru", "Ru", "Al", "Al", "Al", "Al", "Ru", "Ru", "Ru", "Ru", "Al", "Al", "Al", "Al", "Ru", "Ru", "Ru", "Ru", "Al", "Al", "Al", "Al", "Ru", "Ru", "Ru", "Ru"], "positions_angstrom": [[5.041, 0.89, 14.993], [5.217, 6.547, 15.246], [1.631, 1.04, 14.963], [3.209, 3.772, 14.967], [1.885, 6.474, 15.248], [1.664, 4.664, 14.966], [5.028, -0.922, 14.963], [3.196, 1.955, 14.993], [4.668, 4.868, 15.248], [1.417, -0.77, 15.246], [3.311, 5.734, 13.183], [1.648, 2.852, 13.116], [4.948, 2.864, 13.208], [-0.017, -0.031, 13.184], [3.287, -0.013, 13.204], [4.933, 0.956, 11.246], [3.297, -1.902, 11.255], [1.648, 0.94, 11.258], [3.304, 3.807, 11.258], [1.648, 6.654, 11.256], [1.646, 4.765, 11.258], [4.932, -0.956, 11.258], [3.304, 1.896, 11.246], [4.939, 4.754, 11.255], [1.646, -0.949, 11.255], [3.294, 5.706, 9.332], [1.647, 2.853, 9.332], [4.942, 2.853, 9.332], [0.0, 0.0, 9.332], [3.294, 0.0, 9.332], [4.941, 0.951, 7.378], [3.294, -1.902, 7.378], [1.647, 0.951, 7.378], [3.294, 3.804, 7.378], [1.647, 6.657, 7.378], [1.647, 4.755, 7.377], [4.941, -0.951, 7.377], [3.294, 1.902, 7.377], [4.941, 4.755, 7.377], [3.294, 7.608, 7.377], [3.294, 5.706, 5.5], [1.647, 2.853, 5.5], [4.941, 2.853, 5.5], [6.588, 5.706, 5.5], [3.294, 0.0, 5.5], [5.97, 7.516, 17.135], [8.013, 11.051, 17.137], [8.472, 6.071, 17.134], [5.57, 12.462, 17.136], [3.713, 6.426, 16.765], [5.772, 9.99, 16.871], [6.179, 4.991, 16.763], [8.24, 8.56, 16.493], [4.948, 5.709, 19.132], [7.015, 9.27, 19.135], [7.419, 4.282, 19.132], [4.529, 10.706, 19.134], [4.749, 8.216, 19.145], [6.795, 11.761, 19.146], [7.216, 6.782, 19.104], [9.27, 10.342, 19.106], [5.979, 7.492, 21.276], [8.038, 11.058, 21.276], [8.45, 6.066, 21.276], [5.567, 12.485, 21.276], [3.714, 6.422, 21.276], [5.773, 9.989, 21.276], [6.185, 4.996, 21.276], [8.244, 8.562, 21.276], [4.95, 5.709, 23.381], [7.008, 9.275, 23.381], [7.42, 4.282, 23.381], [4.538, 10.702, 23.381], [4.744, 8.205, 23.381], [6.803, 11.772, 23.381], [7.214, 6.779, 23.381], [9.273, 10.345, 23.381]]}, "work_of_adhesion_is_capped": "The calculated work to part is larger than the metal's own work of cohesion, so the work of adhesion is the latter. The work to part is the interface's, and a margin of under about 0.1 J/m² doesn't settle which would break first.", "notes_on_the_results": {"warnings": ["The ceramic's top, from which the height is taken, is at its highest B, and 0.27 Å above the bare face's. Of the atoms in its outer 1 Å, 4 of 10 B have risen by 0.27 Å. The rest have kept their heights within 0.1 Å."]}, "run_times": ["search of a film's placings with PET-MAD (77 atoms): 66 s on 16 vCPUs (AMD EPYC).", "r²SCAN+rVV10 relaxation of a slab, 5 runs (32 to 77 atoms): 33 to 259 s each on 16 vCPUs (AMD EPYC, Intel Xeon)."]}